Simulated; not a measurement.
{"formula": "Pa2SnS6", "space_group": "C2/c", "property": "Mössbauer parameters", "of": {"nucleus": "119Sn"}, "method": {"name": "r²SCAN+rVV10", "program": "dft", "known_error": "In our tests its isomer shifts missed 27 measured ones by 0.12 mm/s on average, and its splittings were typically a quarter off, and too large for tin(II)."}, "notes": ["The parameters are for atoms at rest. Velocities are for the γ ray of 23.87 keV. The splitting has the sign of eQVzz, for the excited level's tabulated quadrupole moment Q of −132 mb (Stone, IAEA, INDC(NDS)-0833, 2021).", "The isomer shift is against CaSnO₃ or SnO₂, from the density at the nucleus by a straight line that is fitted to the measured shifts of 27 sites. How well it ranks similar crystals hasn't been tested.", "Spin–orbit coupling is left out, which can move the gradients at and beside Pa and Sn. In our tests it moved some heavy elements' by next to nothing, and Bi's in Bi₂Se₃ by over half.", "The remaining notes are on the crystal's structure and ground state.", "Few compounds of Pa have been made, so a missing competing phase is likelier than usual.", "The gap in r²SCAN+rVV10 is typically 20 to 30% too narrow, by our tests.", "With spin–orbit coupling a gap in r²SCAN+rVV10 is usually too narrow, so it needn't be nearer the real one than the gap without."], "caution": "The crystal's structure or ground state is in some doubt; see the notes after the results.", "structure": {"cell": {"a": 13.001, "b": 12.066, "c": 6.836, "beta": 108.73}, "sites": [["Pa", "8f", 0.2292, 0.0866, 0.4553], ["Sn", "4e", 0, 0.6149, 0.25], ["S", "8f", 0.1324, 0.4522, 0.1569], ["S", "8f", 0.1279, 0.0762, 0.063], ["S", "8f", 0.1364, 0.2547, 0.5718]], "relaxed_in": "r²SCAN+rVV10", "starting_structure": "a calculated one from the Alexandria database"}, "values": {"sites": {"Sn": {"isomer_shift_mm_per_s": 3.86, "quadrupole_splitting_mm_per_s": -0.36, "Vzz_1e21_V_per_m2": 4.31, "asymmetry": 0.02, "Vzz_axis": "at 73° to its shortest bond (to S)"}}}, "ground_state": {"method": "r²SCAN+rVV10", "program": "dft", "energy_above_hull_meV_per_atom": 89, "magnetic_order": "none"}, "notes_on_the_results": {"notes": ["By Löwdin's projections, Sn's valence shell holds 1.88 s and 1.49 p electrons, of which the p orbital along the axis of Vzz holds 0.46 electrons, and the two across it 0.52 each on average. These counts move charge from anions to cations, so they compare only between sites with like neighbours, and to about 0.03 electron. In our tests an imbalance of under 0.2 electron followed the gradient poorly. In a few test crystals an s electron was worth about +3.6 mm/s of shift, and a p electron −0.4.", "The remaining notes are on the crystal's structure and ground state.", "The crystal's relaxation moved far from the starting structure."]}, "run_times": {"this_property": ["r²SCAN+rVV10 single point with electric field gradients (18 atoms, 81 k-points): 52 s on 16 vCPUs (Intel Xeon).", "r²SCAN+rVV10 single point (18 atoms, 81 k-points): 50 s on 16 vCPUs (Intel Xeon).", "Together these used 27 vCPU-minutes."]}}